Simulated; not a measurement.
{"formula": "Cs3PuF7", "space_group": "Cm", "property": "relaxed structure and formation energy", "method": {"name": "r²SCAN", "program": "dft", "known_error": "On compounds of Pa to Cm in our tests, with or without rVV10, it missed over 50 measured formation enthalpies by 0.07 to 0.08 eV per atom and 147 volumes by 2.2% on average. Its competing phases and elements may have used any of our builds."}, "notes": ["The values with spin–orbit coupling rest on a further run, with no atom moved and the spins started along c. All the others leave it out. With Pa to Cm we haven't tested the coupling's effect on the formation energy against measurement, and it can differ much between functionals and between programs.", "In our tests the cohesive energies of Th to Cm missed by up to 1 eV per atom.", "The density takes Pu's mass number as 244.", "A label such as Cs1 counts that element's sites, in the structure's order.", "The formation energy is relative to bcc Cs, distorted δ-Pu (not its usual form, antiferromagnetic in r²SCAN, unlike the real metal) and F₂ molecules.", "A partly filled 5f shell has several states in r²SCAN, and a calculation can end in one that is up to 0.1 eV per atom above the lowest, with another gap and another ranking of the magnetic orders.", "The moments on plutonium are the spins alone, without the orbital moment, which opposes the spin and is usually as large or larger. The real moments on plutonium, and their order, may be quite different, or they may vanish.", "Plutonium has no stable isotope, so this crystal is radioactive.", "r²SCAN can choose the wrong magnetic order, or give one to a crystal that really has none."], "caution": "Some of these results are doubtful; see the notes after them.", "values": {"formation_energy_eV_per_atom": -3.446, "energy_above_hull_meV_per_atom": 0, "cohesive_energy_eV_per_atom": 4.49, "band_gap_eV": 1.72, "gap_is_direct": true, "least_direct_gap_eV": 1.72, "density_g_per_cm3": 4.81, "volume_Å3_per_atom": 24.32, "magnetic_order": "ferromagnetic", "kind_of_order_is_decided_in_this_method": false, "net_moment_μB_per_formula_unit": 4.0, "formation_energy_with_spin_orbit_eV_per_atom": -3.46, "band_gap_with_spin_orbit_eV": 1.69, "dimensions_of_bonding": 3, "is_polar": true, "nearest_neighbours_Å": {"Pu–F": 2.2, "Cs–F": 2.9}, "neighbours": {"Cs1": "7 F at 2.92 to 3.22 Å", "Cs2": "7 F at 2.90 to 3.17 Å", "Pu": "7 F at 2.20 to 2.27 Å", "F1, F2, F3, F4 and F5": "1 Pu at 2.20 to 2.27 Å and 3 Cs at 2.90 to 3.22 Å"}, "lowest_mixture_of_other_formulas": [{"formula": "Cs2PuF6", "space_group": "P-3m1", "share_of_atoms": 0.818, "formation_energy_eV_per_atom": -3.552, "structure_is_from": "OQMD"}, {"formula": "CsF", "space_group": "Fm-3m", "share_of_atoms": 0.182, "formation_energy_eV_per_atom": -2.856, "structure_is_from": "the Materials Project"}], "energy_above_that_mixture_meV_per_atom": -21}, "structure": {"cell": {"a": 9.469, "b": 9.002, "c": 7.638, "beta": 124.72}, "sites": [["Cs", "2a", 0, 0, 0], ["Cs", "4b", 0.0017, 0.2616, 0.4926], ["Pu", "2a", 0.5435, 0, 0.0242], ["F", "2a", 0.3712, 0, 0.1368], ["F", "2a", 0.6307, 0, 0.806], ["F", "2a", 0.8348, 0, 0.2319], ["F", "4b", 0.1292, 0.2953, 0.2213], ["F", "4b", 0.3783, 0.1734, 0.7931]], "relaxed_in": "r²SCAN", "before_relaxation": {"source": "a calculated one from the Alexandria database", "space_group": "Cm", "cell": {"a": 9.953, "b": 9.18, "c": 7.56, "beta": 128.9}, "sites": [["Cs", "2a", 0, 0, 0], ["Cs", "4b", 0.0101, 0.2643, 0.5563], ["Pu", "2a", 0.547, 0, 0.102], ["F", "2a", 0.3734, 0, 0.1876], ["F", "2a", 0.6963, 0, 0.98], ["F", "2a", 0.8314, 0, 0.4656], ["F", "4b", 0.1208, 0.2779, 0.2673], ["F", "4b", 0.3804, 0.1563, 0.8261]]}}, "notes_on_the_results": {"notes": ["DFT reaches this structure both by itself and after a learned potential has taken the relaxation's first steps. No distortion of lower symmetry was looked for, except any that an order of spins or orbitals brings, so the crystal may be unstable against one.", "The hull is built from a list of measured and predicted phases of these elements, in the same method. Most of those were relaxed by a learned potential and then loosely by DFT, which in a few left the potential's cell as it was. Where a further search of such a phase's structure and magnetic order ended lower and lowers the hull, that result counts.", "The lowest orders that were compared lie within 1 meV per magnetic atom of each other, so in this method the crystal would order only below about 10 K, if at all, unless other pairs of spins couple more strongly.", "The crystal's relaxation moved far from the starting structure.", "Another structure of this formula, one from Alexandria in space group Cm too but with its atoms arranged differently, lies 15 meV per atom above the crystal.", "The relaxed crystal is itself among the listed phases, one built by analogy with a form of Cs₃NpF₇.", "The magnetic order is undecided, since the lowest states are too close to rank with confidence.", "The band gap is direct, at the zone-boundary point k = (0, 1, 0). Both edges of the gap belong to the majority spin. r²SCAN puts the filled 5f levels of plutonium too high and the empty ones too low, so the real gap may be much wider than r²SCAN's, as it was by 1.5 to 2 eV in our tests of three dioxides. Here k is in the reciprocal axes of the conventional cell."]}, "run_times": {"relaxation_and_ground_state": ["The learned potential PET-OMat, first guess at the structure, which DFT may not use (11 atoms): 8 s on 4 vCPUs (Intel Xeon).", "r²SCAN single point, 9 runs (spin-polarised): from 23 s (11 atoms, 3×3×3 k-mesh, light settings) to 92 s (22 atoms, 16 k-points, light settings) on 4 vCPUs (AMD EPYC), summing to 8.2 min.", "r²SCAN single point, 6 runs (spin-polarised): from 49 s (22 atoms, 24 k-points, light settings) to 4.0 min (22 atoms, 96 k-points) on 16 vCPUs, summing to 8.7 min.", "r²SCAN relaxation, 5 runs (11 atoms, spin-polarised): from 26 s (36 k-points, 2 steps) to 4.3 min (36 k-points, 21 steps) on 16 vCPUs (AMD EPYC), summing to 11 min.", "r²SCAN single point with band energies, 2 runs (11 atoms, 192 k-points, spin-polarised): 64 s (bands at 30 k-points) and 83 s (bands at 90 k-points) on 16 vCPUs (AMD EPYC).", "r²SCAN single point with band energies (11 atoms, 3×3×3 k-mesh, bands at 15 k-points, spin-polarised): 52 s on 4 vCPUs (AMD EPYC).", "r²SCAN+SOC single point with band energies (11 atoms, 3×3×3 k-mesh, bands at 15 k-points): 66 s on 16 vCPUs (AMD EPYC).", "Together these used 6.8 vCPU-hours."]}}